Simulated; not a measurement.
{"formula": "YAg", "space_group": "Pm-3m", "property": "relaxed structure and ground state", "method": {"name": "r²SCAN+rVV10", "program": "dft", "in_general": "The crystal is relaxed with density functional theory in a plane-wave PAW code, using r²SCAN+rVV10, with spin. That is r²SCAN, a meta-GGA functional, with the nonlocal rVV10 term for dispersion forces. DFT starts from a learned potential's guess (PET-MAD or PET-OMat) where that lies near the starting structure, and from the starting structure too where the guess goes far. A few collinear magnetic orders are tried wherever a moment survives, and the relaxation keeps the starting symmetry unless such an order lowers it. All this is at 0 K, for perfectly ordered crystals, without zero-point energy, spin–orbit coupling or a Hubbard U."}, "structure": {"cell": {"a": 3.607}, "sites": [["Y", "1a", 0, 0, 0], ["Ag", "1b", 0.5, 0.5, 0.5]], "relaxed_in": "r²SCAN+rVV10", "starting_structure": "a measured one from the Crystallography Open Database", "before_relaxation": {"space_group": "Pm-3m", "cell": {"a": 3.61}, "sites": [["Y", "1a", 0, 0, 0], ["Ag", "1b", 0.5, 0.5, 0.5]]}}, "values": {"volume_Å3_per_atom": 23.47, "density_g_per_cm3": 6.96, "formation_energy_eV_per_atom": -0.317, "cohesive_energy_eV_per_atom": 4.07, "band_gap_eV": 0.0, "magnetic_order": "none"}, "measured": ["Measured at an unlisted temperature: a = 3.610 Å (IMD special report series 10, 303, 1964; COD 1509564). The relaxed volume is 0.2% smaller."], "notes_on_the_results": {"notes": ["Relaxed YAg: space group Pm-3m, 2 atoms in the primitive cell, 23.47 Å³ per atom, 6.96 g/cm³", "Neighbours: Y has 8 Ag at 3.12 Å and 6 Y at 3.61 Å. Ag has 8 Y at 3.12 Å and 6 Ag at 3.61 Å.", "Formation energy: −0.317 eV per atom, from hcp Y (space group P6_3/mmc, ferromagnetic in r²SCAN+rVV10, unlike the real metal; the moments lower it by about 40 meV per atom) and fcc Ag (space group Fm-3m).", "Magnetism: no moments. No lower state came from starting with parallel or opposed spins.", "Band gap (r²SCAN+rVV10): none, so it is a metal. The density of states at the Fermi level, averaged over about 0.1 eV, is 0.55 per eV per atom."]}, "run_times": {"this_calculation": ["r²SCAN+rVV10 single point, 8 runs: from 1 s (2 atoms, 1,024 k-points, light settings) to 11 s (4 atoms, 512 k-points, spin-polarised, light settings) on 4 vCPUs (AMD EPYC), summing to 41 s.", "r²SCAN+rVV10 relaxation, 2 runs (2 atoms): 9 s (4,394 k-points, 4 steps) and 12 s (2,048 k-points, 5 steps) on 4 vCPUs.", "r²SCAN+rVV10 single point with band energies (2 atoms, 11×11×11 k-mesh, bands at 176 k-points): 3 s on 4 vCPUs (AMD EPYC).", "Together these used 4.3 vCPU-minutes."]}}